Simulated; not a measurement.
{"formula": "ScTaFeRu", "space_group": "F-43m", "property": "altermagnetism and spin splitting", "method": {"name": "r²SCAN", "program": "dft", "known_error": "Its classing of a given order agreed with a second analysis for all 137 antiferromagnets in our tests, so it is as sure as the calculated order and structure."}, "notes": ["The values leave out spin–orbit coupling.", "The remaining notes are on the crystal's structure and ground state.", "r²SCAN puts the magnetic metals Cr, Fe and Co too low in energy beside many of their compounds, so one that has been made can seem unstable, most of all where that element is among its competing phases.", "r²SCAN can give a metal moments that are too large, or that the real one lacks, and can choose the wrong order."], "structure": {"cell": {"a": 6.237}, "sites": [["Sc", "4a", 0, 0, 0], ["Ta", "4b", 0.5, 0.5, 0.5], ["Fe", "4c", 0.25, 0.25, 0.25], ["Ru", "4d", 0.75, 0.75, 0.75]], "relaxed_in": "r²SCAN", "starting_structure": "a calculated one from the Alexandria database"}, "values": {"is_altermagnet": false, "largest_spin_moment_within_a_sphere_μB": 0.89}, "ground_state": {"method": "r²SCAN", "program": "dft", "energy_above_hull_meV_per_atom": 89, "magnetic_order": "antiferromagnetic"}, "notes_on_the_results": {"notes": ["In the calculated order, spins are opposed in 2/3 of the Fe–Fe pairs at 4.41 Å and in none at 6.24 Å. The real crystal's pattern can be another.", "It isn't an altermagnet, since a translation takes one spin's atoms to the other's, which makes the two spins' bands the same at every k-point. None of the orders that were searched is one."]}}